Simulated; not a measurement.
{"series": "surface segregation, as the cover changes (dopant: Te; crystal: Si; face: (001)-2×1; strain: strained by −3.0% in its plane)", "what_changes": "the cover", "about": "These values are gathered from the members' own records, and the series may have further members that aren't given here. A pair of members is compared in the methods that have both. The methods disagree on it if two put it in opposite orders, each by more than any stated margin, and it's otherwise too close to tell if one is within that margin. Signs are counted likewise. A percentage is null where the mean size is within the margin. Agreement between methods doesn't show that they're right.", "quantities": [{"quantity": "the segregation energy from a deep layer to the lowest site in the outermost layer of the atoms that it replaces, with any cover left in place, in eV", "methods_and_checks": ["Plane-wave PAW DFT on slabs in the DFT code, with no zero-point terms. The structures were relaxed with r²SCAN+rVV10, and any other method is a single point on those. This sort of step missed our check against measurements. Against 6 measured segregation enthalpies on Si(001) and Ge(001), r²SCAN+rVV10 was off by 0.29 eV on average (53% of their mean size), and too low in 4. On the same structures the error was 0.30 eV (53%) in HSE06-D3(BJ), 0.26 eV (47%) in rev-vdW-DF2, 0.28 eV (51%) in RPBE. Of 9 differences over 0.3 eV between those cases, r²SCAN+rVV10 had the right sign in 8, and was off by 0.39 eV (72%) on average. The references are all one laboratory's, from growth that may not have reached equilibrium, and no compound was checked. RPBE has no dispersion term, so can put a state that dispersion binds, as it does a large adsorbed molecule, far too high. The methods' agreement is therefore also counted without it. "], "members": [{"member": "H", "note": "Its own record lists a doubt. The program warned of one of its states in HSE06-D3(BJ).", "r²SCAN+rVV10": -0.84, "HSE06-D3(BJ)": -0.94, "rev-vdW-DF2": -0.75, "RPBE": -0.74}, {"member": "none", "note": "Its own record lists a doubt. The program warned of one of its states in HSE06-D3(BJ).", "r²SCAN+rVV10": -3.61, "HSE06-D3(BJ)": -3.75, "rev-vdW-DF2": -3.35, "RPBE": -3.39}], "agreement": {"margin": 0.03, "all methods but RPBE": {"on_each_member's_sign": {"agree": 2, "disagree": 0}, "on_each_pair's_order": {"agree": 1, "disagree": 0}}, "all methods": {"on_each_member's_sign": {"agree": 2, "disagree": 0}, "on_each_pair's_order": {"agree": 1, "disagree": 0}}, "HSE06-D3(BJ) against r²SCAN+rVV10": {"on_each_member's_sign": {"agree": 2, "disagree": 0}, "on_each_pair's_order": {"agree": 1, "disagree": 0}, "mean_difference": -0.12, "mean_absolute_difference_as_percent_of_the_mean_size": 5.4, "mean_absolute_difference_in_changes_between_members_as_percent_of_their_mean_size": 1.4}, "rev-vdW-DF2 against r²SCAN+rVV10": {"on_each_member's_sign": {"agree": 2, "disagree": 0}, "on_each_pair's_order": {"agree": 1, "disagree": 0}, "mean_difference": 0.175, "mean_absolute_difference_as_percent_of_the_mean_size": 7.9, "mean_absolute_difference_in_changes_between_members_as_percent_of_their_mean_size": 6.1}, "RPBE against r²SCAN+rVV10": {"on_each_member's_sign": {"agree": 2, "disagree": 0}, "on_each_pair's_order": {"agree": 1, "disagree": 0}, "mean_difference": 0.16, "mean_absolute_difference_as_percent_of_the_mean_size": 7.2, "mean_absolute_difference_in_changes_between_members_as_percent_of_their_mean_size": 4.3}}}, {"quantity": "the segregation energy from a deep layer to the lowest site in the second outermost layer of the atoms that it replaces, with any cover left in place, in eV", "methods_and_checks": ["Plane-wave PAW DFT on slabs in the DFT code, with no zero-point terms. The structures were relaxed with r²SCAN+rVV10, and any other method is a single point on those. This sort of step missed our check against measurements. Against 6 measured segregation enthalpies on Si(001) and Ge(001), r²SCAN+rVV10 was off by 0.29 eV on average (53% of their mean size), and too low in 4. On the same structures the error was 0.30 eV (53%) in HSE06-D3(BJ), 0.26 eV (47%) in rev-vdW-DF2, 0.28 eV (51%) in RPBE. Of 9 differences over 0.3 eV between those cases, r²SCAN+rVV10 had the right sign in 8, and was off by 0.39 eV (72%) on average. The references are all one laboratory's, from growth that may not have reached equilibrium, and no compound was checked. RPBE has no dispersion term, so can put a state that dispersion binds, as it does a large adsorbed molecule, far too high. The methods' agreement is therefore also counted without it. "], "members": [{"member": "H", "note": "Its own record lists a doubt. The program warned of one of its states in HSE06-D3(BJ).", "r²SCAN+rVV10": -0.27, "HSE06-D3(BJ)": -0.26, "rev-vdW-DF2": -0.24, "RPBE": -0.22}, {"member": "none", "note": "Its own record lists a doubt. The program warned of one of its states in HSE06-D3(BJ).", "r²SCAN+rVV10": -1.49, "HSE06-D3(BJ)": -1.68, "rev-vdW-DF2": -1.22, "RPBE": -1.24}], "agreement": {"margin": 0.03, "all methods but RPBE": {"on_each_member's_sign": {"agree": 2, "disagree": 0}, "on_each_pair's_order": {"agree": 1, "disagree": 0}}, "all methods": {"on_each_member's_sign": {"agree": 2, "disagree": 0}, "on_each_pair's_order": {"agree": 1, "disagree": 0}}, "HSE06-D3(BJ) against r²SCAN+rVV10": {"on_each_member's_sign": {"agree": 2, "disagree": 0}, "on_each_pair's_order": {"agree": 1, "disagree": 0}, "mean_difference": -0.09, "mean_absolute_difference_as_percent_of_the_mean_size": 11.4, "mean_absolute_difference_in_changes_between_members_as_percent_of_their_mean_size": 16.4}, "rev-vdW-DF2 against r²SCAN+rVV10": {"on_each_member's_sign": {"agree": 2, "disagree": 0}, "on_each_pair's_order": {"agree": 1, "disagree": 0}, "mean_difference": 0.15, "mean_absolute_difference_as_percent_of_the_mean_size": 17.0, "mean_absolute_difference_in_changes_between_members_as_percent_of_their_mean_size": 19.7}, "RPBE against r²SCAN+rVV10": {"on_each_member's_sign": {"agree": 2, "disagree": 0}, "on_each_pair's_order": {"agree": 1, "disagree": 0}, "mean_difference": 0.15, "mean_absolute_difference_as_percent_of_the_mean_size": 17.0, "mean_absolute_difference_in_changes_between_members_as_percent_of_their_mean_size": 16.4}}}]}